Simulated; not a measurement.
{"formula": "Zr5Sn3", "space_group": "P6_3/mcm", "property": "relaxed structure and ground state", "method": {"name": "r²SCAN", "program": "ABINIT 10.8.3", "in_general": "The crystal is relaxed with density functional theory in ABINIT, a plane-wave PAW code, using r²SCAN, a meta-GGA functional, with spin. DFT starts from a learned potential's guess (PET-MAD or PET-OMat) where that lies near the starting structure, and from the starting structure too where the guess goes far. A few collinear magnetic orders are tried wherever a moment survives, and the relaxation keeps the starting symmetry unless such an order lowers it. All this is at 0 K, for perfectly ordered crystals, without zero-point energy, spin–orbit coupling, a Hubbard U or long-range dispersion forces. ABINIT's PAW files are the JTH set, which was made with PBE.", "caveats": ["Grey tin, the reference for Sn, really lies about 0.02 eV per atom below white tin, the metal (Mehl et al., arXiv:2010.07168), and r²SCAN makes that 0.13. So a metal's formation energy can be about 0.1 eV too high for each Sn atom, as our fit to measured intermetallics also finds, with a wide scatter. That changes its energy above competing phases only as far as elemental Sn is one of those competing phases."]}, "notes": ["Grey tin, the reference for Sn, really lies about 0.02 eV per atom below white tin, the metal (Mehl et al., arXiv:2010.07168), and r²SCAN makes that 0.13. So a metal's formation energy can be about 0.1 eV too high for each Sn atom, as our fit to measured intermetallics also finds, with a wide scatter. That changes its energy above competing phases only as far as elemental Sn is one of those competing phases."], "structure": {"cell": {"a": 8.522, "c": 5.795}, "sites": [["Zr", "4d", "1/3", "2/3", 0], ["Zr", "6g", 0.2485, 0, 0.25], ["Sn", "6g", 0.6091, 0, 0.25]], "relaxed_in": "r²SCAN", "starting_structure": "a calculated one from the Materials Project", "before_relaxation": {"space_group": "P6_3/mcm", "cell": {"a": 8.524, "c": 5.798}, "sites": [["Zr", "4d", "1/3", "2/3", 0], ["Zr", "6g", 0.2493, 0, 0.25], ["Sn", "6g", 0.6092, 0, 0.25]]}}, "values": {"volume_Å3_per_atom": 22.78, "density_g_per_cm3": 7.4, "formation_energy_eV_per_atom": -0.632, "band_gap_eV": 0.0, "magnetic_order": "none"}, "notes_on_the_results": {"notes": ["Relaxed Zr₅Sn₃: space group P6_3/mcm, 16 atoms in the primitive cell, 22.78 Å³ per atom, 7.40 g/cm³", "Neighbours: Zr1 has 8 Zr (2 at 2.90 and 6 at 3.57 Å) and 6 Sn at 3.00 Å. Zr2 has 5 Sn (2 at 2.92, 1 at 3.07 and 2 at 3.14 Å) and 10 Zr (4 at 3.57, 4 at 3.59 and 2 at 3.67 Å). Sn has 9 Zr at 2.92 to 3.14 Å and 2 Sn at 3.44 Å.", "Formation energy: −0.632 eV per atom, from ω-Zr (space group P6/mmm, lower in r²SCAN than its usual form) and grey Sn (space group Fd-3m).", "Magnetism: no moments. No lower state came from starting with parallel spins.", "Band gap (r²SCAN): none, so it is a metal. The density of states at the Fermi level, averaged over about 0.1 eV, is 0.49 per eV per atom."]}, "run_times": {"this_calculation": ["ABINIT, r²SCAN single point, 4 runs (16 atoms): from 6.2 min (96 k-points, light settings) to 19 min (96 k-points, spin-polarised, light settings) on 16 vCPUs, summing to 47 min.", "The learned potential PET-OMat, finite-difference Hessian to precondition DFT's relaxation, 2 runs (16 atoms): 12 to 13 s each on 4 vCPUs.", "ABINIT, r²SCAN relaxation, 2 runs (16 atoms): 11 min (80 k-points, 3 steps) and 13 min (175 k-points, 2 steps) on 16 vCPUs.", "ABINIT, r²SCAN single point with band energies (16 atoms, 175 k-points, bands at 64 k-points): 23 min on 16 vCPUs (Intel Xeon).", "Together these used 25 vCPU-hours."]}}